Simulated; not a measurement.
{"material": "amorphous SiO₂/largely crystalline HfO₂ with an oxide layer of 50% Ta and 50% Y", "family": "dipole layers between amorphous silica and largely crystalline hafnia", "design": {"dopant": "Y", "codopant": "Ta", "share": 50}, "added_cations_1e14_per_cm2": {"Ta": 3.63, "Y": 3.63}, "method": "Learned potentials made this structure. NEP89 quenched the two films, and PET-MAD relaxed them, and then, with every mass set to 25 u, melted the middle of the stack at 5000 K, held it at 3200 K for 4.5 ps, cooled it to 1400 K in 9 ps and then to 100 K, and relaxed it. r²SCAN at 500 eV (PAW, Γ point, dipole correction) then relaxed it for up to 12 steps, towards 0.12 eV/Å. Atoms tagged 0 stayed where the potentials put them, and those tagged 2 moved as one body. The undoped stacks' and crystalline oxides' values were calculated beforehand in the DFT code, with the same PAW files. A threshold shift is the vacuum step of a blank, which is the same stack with a layer of HfO₂, less this stack's.", "check_against_measurements": "This method missed its check: for six elements, differences between mean shifts were 0.32 V off, where 0.25 was allowed and predicting no change gives 0.44. That supports a large change's direction, and not its size. The other quantities are unchecked. Measured with Y alone, in other stacks: −0.14 V for 0.1 nm of its oxide, and −0.22 V for 0.7 nm (Zheng et al., IEEE Transactions on Electron Devices, 2022).", "limits": "There is no silicon channel, gate metal or fixed charge, and the layer was put at the interface by hand. The potentials have no explicit long-range electrostatics. PET-MAD's energies favour large dipoles more than r²SCAN's do, so it probably exaggerates differences between layers. The slab's free faces can set its gap. The melt's height is fixed by an assumed volume for each oxide, which the added thickness mostly repeats.", "note": "This is one small glass. Its step scatters from glass to glass by 0.6 to 1.2 V, depending on the layer, so only the mean of many is a prediction. A state's shares are as the DFT code divides it among the atoms, and another division would give other shares.", "zero_of_the_shifts": "The blank only adds HfO₂ to HfO₂, which should shift nothing, yet its vacuum step lies 0.26 ± 0.05 V from that of the stack with no layer, for an unknown cause. So the zero of these shifts is unsure by about that much, and those from the blank were mostly more negative than the measured ones. This layer's mean shift is negative from the blank and positive from the stack with no layer, so the calculation doesn't show which way it moves a threshold.", "threshold_shift_of_all_cells_V": {"mean": -0.255, "standard_error": 0.076, "cells": 125, "mean_from_the_stack_with_no_layer": 0.014}, "r2SCAN": {"vacuum_step_hafnia_less_silica_eV": -1.395, "slab_gap_eV": 4.267, "highest_filled_state_shares": {"O": 0.96, "Si": 0.01, "Hf": 0.02, "Y": 0.01, "Ta": 0.01}, "lowest_empty_state_shares": {"O": 0.4, "Si": 0.0, "Hf": 0.59, "Y": 0.0, "Ta": 0.0}, "threshold_shift_V": -0.099, "largest_force_left_eV_per_angstrom": 0.03, "dopants": {"Ta": {"effective_coordination_number": 4.58, "oxygen_bond_angstrom": 1.916, "share_of_its_oxygens_on_Si": 0.17, "share_of_its_oxygens_on_Hf": 0.44}, "Y": {"effective_coordination_number": 5.62, "oxygen_bond_angstrom": 2.303, "share_of_its_oxygens_on_Si": 0.25, "share_of_its_oxygens_on_Hf": 0.5}}, "Si_O_Si_bridges": 45, "oxygens_on_one_Si": 6, "O_O_bonds": 0}, "HSE06_on_that_structure": {"vacuum_step_hafnia_less_silica_eV": -1.514, "slab_gap_eV": 5.294}, "structure_from_the_learned_potentials": {"cell_angstrom": [10.5, 10.5, 30.0], "elements": "O Si Si O O Si Si O O Si O O Si O O O O O Si O O O O O O O O O Si O O Si O O O Si Si O O O Si O O O Si O O Si O O Si Si Si O Si O O O O Si O O Si Si Si O Si Si O O O O Hf Hf O Hf Hf O O O Hf Hf O O O O O O O O O O Hf O O O Hf Hf Hf O O O O O O Hf O Hf O O O O O O O O O Hf Hf Hf O O O Hf O O O Hf O O Hf Hf Hf O O Hf O O Hf O O Hf O Hf O Y O O Y O O Y O O O Ta O Ta Ta O Y O Ta O O O O O", "tags": "100010111110100100110000101010101110111100001000010111000110101000100110121112112212122212122221121221112221121211222221211111121211212222111122111111111111111111111111", "positions_angstrom": [[10.28, 0.272, 9.979], [2.773, 7.508, 6.352], [5.548, 6.995, 7.156], [3.584, 1.217, 8.097], [2.3, 1.136, 10.489], [3.217, 6.475, 8.862], [10.461, 4.27, 10.529], [1.144, 4.807, 11.476], [4.346, 10.053, 9.932], [4.663, 9.294, 11.346], [8.157, 2.536, 9.488], [2.497, 7.604, 7.951], [0.696, 1.415, 10.681], [8.548, 8.969, 6.194], [0.393, 4.509, 6.93], [3.144, 9.183, 11.999], [6.854, 7.806, 7.668], [10.115, 5.268, 9.293], [3.731, 1.023, 9.676], [8.96, 6.966, 14.636], [9.142, 8.653, 8.764], [6.147, 5.694, 6.394], [2.276, 0.732, 5.964], [8.913, 0.657, 7.731], [0.441, 2.84, 9.959], [10.33, 0.14, 5.586], [0.062, 1.476, 12.205], [8.212, 4.478, 7.638], [9.924, 0.135, 12.976], [4.796, 1.503, 5.814], [9.097, 4.059, 11.407], [2.027, 4.667, 6.884], [0.641, 9.61, 12.688], [8.485, 10.176, 12.347], [4.838, 2.139, 10.124], [0.05, 9.358, 9.184], [5.211, 3.691, 9.824], [2.994, 9.913, 16.957], [5.768, 10.283, 12.098], [3.196, 5.624, 13.118], [6.69, 4.342, 7.095], [7.545, 0.778, 5.47], [4.416, 7.71, 6.2], [2.776, 3.269, 6.474], [7.21, 0.358, 11.615], [5.593, 3.934, 8.237], [2.401, 5.958, 5.916], [9.656, 5.201, 7.746], [9.346, 6.672, 7.135], [7.37, 1.966, 11.934], [8.824, 0.057, 6.199], [2.16, 5.99, 11.822], [1.593, 8.712, 11.772], [1.018, 8.609, 10.236], [1.202, 10.078, 6.292], [2.55, 5.073, 8.372], [4.798, 6.534, 8.516], [1.345, 7.245, 12.381], [2.878, 6.652, 10.474], [6.364, 1.635, 6.227], [6.565, 4.161, 10.749], [6.475, 1.238, 7.81], [7.844, 3.155, 10.956], [3.366, 1.736, 6.581], [7.773, 1.135, 8.793], [0.888, 9.844, 7.882], [2.781, 5.835, 14.86], [8.456, 7.984, 7.46], [6.737, 3.186, 5.982], [4.177, 4.617, 10.561], [7.366, 0.14, 10.003], [1.851, 8.677, 5.698], [4.501, 3.129, 20.358], [4.553, 2.203, 24.104], [10.414, 4.964, 16.899], [7.992, 3.329, 20.369], [1.08, 8.585, 20.315], [2.802, 1.054, 24.528], [0.985, 10.194, 18.859], [6.235, 9.816, 20.913], [2.8, 10.12, 23.0], [6.305, 10.119, 22.999], [0.562, 8.528, 16.009], [4.552, 3.456, 22.522], [1.455, 4.513, 18.758], [6.305, 8.746, 24.469], [9.803, 8.745, 24.48], [8.063, 8.708, 22.517], [9.708, 2.047, 20.744], [2.8, 6.307, 24.529], [7.574, 1.645, 15.444], [4.553, 0.731, 22.713], [9.8, 4.865, 23.005], [8.052, 5.984, 22.709], [6.304, 1.054, 24.527], [2.854, 9.822, 20.683], [8.106, 8.517, 20.501], [4.552, 7.453, 24.101], [2.856, 5.919, 19.399], [1.044, 8.707, 22.517], [8.055, 3.458, 22.52], [9.899, 9.832, 20.888], [9.722, 0.136, 14.568], [6.305, 4.627, 20.799], [1.052, 0.734, 22.712], [2.799, 4.867, 23.007], [4.551, 5.981, 22.714], [0.936, 3.187, 20.351], [8.024, 4.784, 18.786], [6.304, 3.495, 24.475], [4.673, 1.763, 18.811], [8.055, 0.734, 22.708], [1.199, 6.134, 14.787], [2.799, 7.329, 20.834], [1.051, 3.456, 22.525], [2.798, 8.746, 24.468], [6.302, 6.306, 24.527], [8.055, 2.201, 24.102], [6.302, 4.868, 23.004], [6.164, 5.798, 18.886], [4.553, 8.706, 22.517], [4.51, 4.595, 18.908], [4.345, 7.161, 18.77], [6.33, 0.611, 19.183], [6.487, 7.33, 20.156], [4.72, 9.708, 18.878], [9.866, 4.645, 20.701], [8.054, 7.453, 24.1], [9.201, 7.07, 17.487], [9.798, 3.493, 24.478], [9.684, 0.707, 19.184], [3.038, 0.488, 18.712], [1.049, 7.454, 24.101], [2.811, 4.558, 20.924], [9.799, 6.302, 24.529], [9.803, 10.115, 23.002], [9.802, 1.05, 24.53], [1.05, 5.982, 22.713], [4.546, 8.466, 20.435], [9.698, 7.353, 20.259], [6.453, 10.466, 17.183], [10.003, 5.829, 18.841], [2.802, 3.496, 24.48], [1.051, 2.2, 24.107], [6.244, 6.737, 17.084], [5.294, 5.903, 11.972], [2.319, 1.886, 17.308], [2.689, 4.424, 15.779], [8.664, 3.136, 16.717], [3.688, 6.958, 15.533], [7.03, 8.706, 15.382], [0.91, 0.124, 16.209], [7.683, 4.833, 15.855], [7.918, 2.021, 18.703], [0.227, 2.562, 15.784], [7.203, 6.558, 15.364], [1.24, 7.08, 18.841], [10.326, 6.882, 15.884], [7.869, 10.418, 15.935], [0.072, 2.537, 18.456], [4.72, 8.52, 16.805], [5.33, 7.853, 11.27], [1.397, 3.462, 16.88], [9.36, 0.259, 17.113], [6.18, 6.164, 13.909], [2.612, 2.069, 20.213], [6.321, 2.098, 20.678], [8.074, 9.917, 19.151]]}, "structure_after_r2SCAN": {"cell_angstrom": [10.5, 10.5, 30.0], "elements": "O Si Si O O Si Si O O Si O O Si O O O O O Si O O O O O O O O O Si O O Si O O O Si Si O O O Si O O O Si O O Si O O Si Si Si O Si O O O O Si O O Si Si Si O Si Si O O O O Hf Hf O Hf Hf O O O Hf Hf O O O O O O O O O O Hf O O O Hf Hf Hf O O O O O O Hf O Hf O O O O O O O O O Hf Hf Hf O O O Hf O O O Hf O O Hf Hf Hf O O Hf O O Hf O O Hf O Hf O Y O O Y O O Y O O O Ta O Ta Ta O Y O Ta O O O O O", "tags": "100010111110100100110000101010101110111100001000010111000110101000100110121112112212122212122221121221112221121211222221211111121211212222111122111111111111111111111111", "positions_angstrom": [[10.3, 0.28, 9.961], [2.773, 7.508, 6.352], [5.548, 6.995, 7.156], [3.584, 1.217, 8.097], [2.333, 1.138, 10.475], [3.217, 6.475, 8.862], [10.502, 4.267, 10.509], [1.196, 4.805, 11.448], [4.383, 10.074, 9.895], [4.725, 9.304, 11.285], [8.191, 2.526, 9.48], [2.497, 7.604, 7.951], [0.736, 1.439, 10.609], [8.548, 8.969, 6.194], [0.393, 4.509, 6.93], [3.22, 9.136, 11.954], [6.854, 7.806, 7.668], [10.115, 5.268, 9.293], [3.759, 1.035, 9.666], [9.211, 7.196, 14.357], [9.142, 8.653, 8.764], [6.147, 5.694, 6.394], [2.276, 0.732, 5.964], [8.913, 0.657, 7.731], [0.492, 2.861, 9.882], [10.33, 0.14, 5.586], [0.096, 1.534, 12.118], [8.212, 4.478, 7.638], [10.004, 0.16, 12.828], [4.796, 1.503, 5.814], [9.15, 4.03, 11.4], [2.027, 4.667, 6.884], [0.738, 9.667, 12.553], [8.54, 10.175, 12.283], [4.866, 2.138, 10.131], [0.05, 9.358, 9.184], [5.231, 3.684, 9.817], [3.246, 10.096, 16.633], [5.797, 10.29, 12.094], [3.325, 5.691, 13.001], [6.69, 4.342, 7.095], [7.545, 0.778, 5.47], [4.416, 7.71, 6.2], [2.776, 3.269, 6.474], [7.238, 0.356, 11.595], [5.593, 3.934, 8.237], [2.401, 5.958, 5.916], [9.656, 5.201, 7.746], [9.346, 6.672, 7.135], [7.401, 1.959, 11.914], [8.824, 0.057, 6.199], [2.208, 6.0, 11.78], [1.664, 8.697, 11.694], [1.054, 8.591, 10.177], [1.202, 10.078, 6.292], [2.55, 5.073, 8.372], [4.798, 6.534, 8.516], [1.364, 7.247, 12.316], [2.922, 6.681, 10.456], [6.364, 1.635, 6.227], [6.603, 4.151, 10.714], [6.475, 1.238, 7.81], [7.879, 3.152, 10.944], [3.366, 1.736, 6.581], [7.773, 1.135, 8.793], [0.888, 9.844, 7.882], [3.031, 5.985, 14.71], [8.456, 7.984, 7.46], [6.737, 3.186, 5.982], [4.197, 4.622, 10.526], [7.369, 0.13, 9.987], [1.851, 8.677, 5.698], [4.725, 3.306, 20.014], [4.786, 2.373, 23.747], [10.622, 5.125, 16.624], [8.215, 3.494, 20.032], [1.304, 8.745, 19.95], [3.035, 1.225, 24.171], [1.2, 10.37, 18.495], [6.471, 9.984, 20.566], [3.033, 10.29, 22.644], [6.538, 10.289, 22.642], [0.763, 8.718, 15.831], [4.786, 3.626, 22.165], [1.691, 4.667, 18.449], [6.538, 8.916, 24.112], [10.036, 8.915, 24.123], [8.297, 8.878, 22.161], [9.94, 2.215, 20.419], [3.033, 6.477, 24.172], [7.76, 1.788, 15.073], [4.786, 0.901, 22.356], [10.033, 5.035, 22.648], [8.285, 6.154, 22.352], [6.537, 1.224, 24.17], [3.08, 9.987, 20.316], [8.338, 8.681, 20.153], [4.785, 7.624, 23.744], [3.084, 6.093, 19.042], [1.277, 8.878, 22.161], [8.288, 3.628, 22.164], [10.13, 9.993, 20.533], [9.863, 0.184, 14.412], [6.524, 4.802, 20.455], [1.285, 0.905, 22.355], [3.032, 5.037, 22.65], [4.784, 6.151, 22.358], [1.174, 3.346, 20.025], [8.245, 4.944, 18.467], [6.537, 3.666, 24.118], [4.897, 1.928, 18.489], [8.288, 0.904, 22.352], [1.464, 6.325, 14.68], [3.019, 7.502, 20.468], [1.284, 3.626, 22.168], [3.031, 8.917, 24.112], [6.535, 6.476, 24.171], [8.288, 2.371, 23.746], [6.535, 5.038, 22.647], [6.387, 5.96, 18.562], [4.786, 8.876, 22.161], [4.741, 4.755, 18.564], [4.594, 7.318, 18.436], [6.56, 0.79, 18.858], [6.724, 7.501, 19.818], [4.964, 9.87, 18.541], [10.098, 4.813, 20.372], [8.287, 7.624, 23.743], [9.343, 7.214, 17.207], [10.031, 3.663, 24.122], [9.9, 0.876, 18.866], [3.282, 0.644, 18.393], [1.282, 7.624, 23.745], [3.05, 4.736, 20.574], [10.032, 6.472, 24.173], [10.036, 10.286, 22.646], [10.035, 1.22, 24.173], [1.283, 6.152, 22.357], [4.789, 8.624, 20.084], [9.933, 7.519, 19.923], [6.655, 10.67, 16.871], [10.201, 5.964, 18.547], [3.035, 3.666, 24.123], [1.284, 2.371, 23.75], [6.493, 6.884, 16.769], [5.377, 5.971, 11.825], [2.523, 2.045, 17.019], [2.975, 4.584, 15.601], [8.907, 3.24, 16.372], [3.975, 7.126, 15.275], [7.214, 8.874, 15.107], [1.15, 0.306, 15.956], [7.989, 4.992, 15.519], [8.141, 2.193, 18.392], [0.467, 2.726, 15.456], [7.459, 6.709, 15.078], [1.451, 7.235, 18.482], [10.525, 7.081, 15.66], [8.085, 10.589, 15.628], [0.277, 2.728, 18.13], [5.015, 8.74, 16.464], [5.438, 7.905, 11.111], [1.601, 3.62, 16.605], [9.545, 0.543, 16.82], [6.392, 6.298, 13.663], [2.839, 2.238, 19.89], [6.544, 2.277, 20.351], [8.3, 10.079, 18.806]]}, "run_times": ["melt and quench of 2 cells with the learned potential PET-MAD, 64 runs (168 atoms): 2,266 to 6,217 s each on 4 vCPUs (AMD EPYC, Intel Xeon).", "r²SCAN relaxation, 128 runs (168 atoms): 132 to 744 s each on 16 vCPUs (AMD EPYC, Intel Xeon).", "HSE06 single point, 4 runs (168 atoms): 416 to 631 s each on 16 vCPUs (AMD EPYC)."]}